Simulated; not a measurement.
{"formula": "HgZnSe2", "space_group": "Pmn2_1", "property": "Seebeck coefficient against doping and temperature", "of": {"carriers": "electrons"}, "method": {"name": "Boltzmann equation at a constant relaxation time, on HSE06's bands with spin–orbit coupling, as our own script fitted them to its levels and r²SCAN's", "program": "The DFT code and BoltzTraP2 26.3.1", "known_error": "In our tests on 16 doped crystals with gaps under 1 eV in r²SCAN, it missed 66 measured coefficients by 20 μV/K in the median, and nine in ten by under 70."}, "notes": ["BoltzTraP2 interpolated the bands from 253 k-points that symmetry leaves distinct, and misses further points near the edges by about 2 meV.", "Each mass is that of one parabolic band with as many electrons and the same conductivity or Seebeck coefficient. Those are of the electrons alone, and count the undoped crystal's own among them.", "The values without an axis are for grains of all orientations side by side.", "While one sign of carrier conducts, the coefficient depends on how the relaxation time changes with energy, and not on its length. The second set of values has scattering in proportion to the density of states, which in doped crystals missed measurements by more, nearly always falling short, and sometimes had the wrong sign.", "The highest power factor is sought among the dopings of 10¹⁷ to 10²¹ per cm³ that give the coefficient the carriers' own sign, and leave the Fermi level within 0.5 eV of the gap.", "Doping only moves the Fermi level in the static crystal's bands, which is crude at 10²¹ per cm³. Phonon drag and polarons are left out, and whether the crystal can be so doped or so heated isn't calculated."], "caution": "Some of these results are doubtful; see the notes after them.", "values": {"net_doping_per_cm3": [1e+18, 1e+19, 1e+20, 1e+21], "seebeck_coefficient_microvolt_per_K": {"300 K": [-178, -58, null, null], "600 K": [-269, -111, null, null], "900 K": [-325, -155, null, null]}, "seebeck_coefficient_with_scattering_by_density_of_states_microvolt_per_K": {"300 K": [-128, -25, null, null], "600 K": [-206, -57, null, null], "900 K": [-258, -90, null, null]}, "seebeck_coefficient_by_axis_microvolt_per_K": {"a": {"300 K": [-177, -58, null, null], "600 K": [-267, -109, null, null], "900 K": [-321, -153, null, null]}, "b": {"300 K": [-178, -59, null, null], "600 K": [-269, -111, null, null], "900 K": [-328, -155, null, null]}, "c": {"300 K": [-179, -59, null, null], "600 K": [-270, -112, null, null], "900 K": [-327, -156, null, null]}}, "conductivity_over_relaxation_time_1e18_per_ohm_m_s": {"300 K": [0.32, 2.5, null, null], "600 K": [0.28, 2.4, null, null], "900 K": [0.26, 2.3, null, null]}, "conductivity_over_relaxation_time_by_axis_1e18_per_ohm_m_s": {"a": {"300 K": [0.32, 2.5, null, null], "600 K": [0.28, 2.4, null, null], "900 K": [0.26, 2.2, null, null]}, "b": {"300 K": [0.33, 2.7, null, null], "600 K": [0.3, 2.5, null, null], "900 K": [0.27, 2.4, null, null]}, "c": {"300 K": [0.3, 2.4, null, null], "600 K": [0.27, 2.3, null, null], "900 K": [0.24, 2.1, null, null]}}, "undoped_seebeck_coefficient_microvolt_per_K": {"600 K": -495, "900 K": -335}, "undoped_seebeck_coefficient_with_scattering_by_density_of_states_microvolt_per_K": {"600 K": -675, "900 K": -443}, "undoped_seebeck_coefficient_by_axis_microvolt_per_K": {"a": {"600 K": -282, "900 K": -196}, "b": {"600 K": -702, "900 K": -470}, "c": {"600 K": -558, "900 K": -370}}, "undoped_conductivity_over_relaxation_time_1e18_per_ohm_m_s": {"600 K": 0.0012, "900 K": 0.032}, "undoped_conductivity_over_relaxation_time_by_axis_1e18_per_ohm_m_s": {"a": {"600 K": 0.0014, "900 K": 0.036}, "b": {"600 K": 0.0011, "900 K": 0.03}, "c": {"600 K": 0.0011, "900 K": 0.029}}, "undoped_carriers_of_each_sign_per_cm3": {"600 K": 3600000000000000.0, "900 K": 1.1e+17}, "fermi_level_above_the_conduction_band_bottom_eV": {"300 K": [0.03, 0.18, null, null], "600 K": [-0.02, 0.16, null, null], "900 K": [-0.09, 0.13, null, null]}, "conductivity_mass_in_electron_masses": {"300 K": [0.089, 0.11, null, null], "600 K": [0.1, 0.12, null, null], "900 K": [0.11, 0.13, null, null]}, "seebeck_mass_in_electron_masses": {"300 K": [0.079, 0.092, null, null], "600 K": [0.085, 0.095, null, null], "900 K": [0.092, 0.099, null, null]}, "highest_power_factor_over_relaxation_time_1e10_W_per_m_K2_s": {"300 K": 1.1, "600 K": 3.0, "900 K": 5.5}, "doping_at_that_power_factor_per_cm3": {"300 K": 2e+18, "600 K": 7e+18, "900 K": 1e+19}, "seebeck_coefficient_at_that_power_factor_microvolt_per_K": {"300 K": -134, "600 K": -128, "900 K": -134}, "gap_of_these_bands_eV": 0.82}, "structure": {"cell": {"a": 4.133, "b": 8.349, "c": 5.893}, "sites": [["Hg", "2a", 0, 0.1431, 0], ["Zn", "2a", 0, 0.6184, 0.0017], ["Se", "2a", 0, 0.3952, 0.7301], ["Se", "2a", 0, 0.864, 0.7813]], "relaxed_in": "r²SCAN+rVV10", "starting_structure": "a calculated one from the Alexandria database"}, "ground_state": {"method": "r²SCAN+rVV10", "program": "dft", "energy_above_hull_meV_per_atom": 24, "magnetic_order": "none"}, "notes_on_the_results": {"notes": ["The bands are r²SCAN's, corrected by a fit to HSE06's own levels at 40 k-points. Near the edges the fit misses a point that is left out of it by about 6 meV, on average.", "The bands have a gap of 0.82 eV, against a gap of 0.31 eV in r²SCAN with spin–orbit coupling. HSE06 was made self-consistent on a thin k-mesh, which can widen a narrow gap by about 0.05 eV.", "Within 0.3 eV of their bottom, the conduction bands have minima at Γ (one valley). Near the valence band's top the fit misses one of HSE06's own levels by 31 meV.", "The undoped values hang on the gap, and the coefficient above all on the assumption that electrons and holes have the same relaxation time. At 600 K they hold only for a perfect crystal, since a real one's defects can outnumber so few carriers. At 300 K the gap is too wide for the sums to give them.", "A null Seebeck coefficient at one doping is where the Fermi level would lie over 0.5 eV beyond the gap, which wasn't calculated.", "The remaining notes are on the crystal's structure and ground state.", "Another structure of this formula, one from Alexandria in space group I-42d, lies 7 meV per atom below the crystal.", "In r²SCAN+rVV10, a gap as narrow as this crystal's is often half the real one, or less."]}, "run_times": {"this_property": ["r²SCAN single point, 2 runs (8 atoms): 9 s (48 k-points) and 20 s (210 k-points) on 4 vCPUs (AMD EPYC).", "r²SCAN single point with band energies (8 atoms, 108 k-points, bands at 138 k-points): 14 s on 16 vCPUs (AMD EPYC).", "r²SCAN single point with band energies, 2 runs (8 atoms, 108 k-points, bands at 4 k-points): 14 to 16 s each on 4 vCPUs (AMD EPYC).", "r²SCAN+SOC single point with band energies, 8 runs (8 atoms, 96 k-points): from 12 s (bands at 3 k-points) to 34 s (bands at 95 k-points) on 16 vCPUs (AMD EPYC), summing to 2.9 min.", "Gaussian-process model of a hybrid's correction to the bands, 3 runs: 1 to 2 s each on 4 vCPUs (Intel Xeon), summing to 4 s.", "HSE06+SOC single point with band energies, 2 runs (8 atoms, 16 k-points, light settings): 2.2 min (bands at 13 k-points) and 3.2 min (bands at 18 k-points) on 16 vCPUs (AMD EPYC).", "BoltzTraP2, band interpolation and Boltzmann transport (8 atoms, 10 bands, 253 irreducible k-points): 12 s on 4 vCPUs (Intel Xeon).", "BoltzTraP2, band interpolation and search for valleys (8 atoms, 10 bands, 253 irreducible k-points): 9 s on 4 vCPUs (Intel Xeon).", "Together these used 2.4 vCPU-hours."]}}